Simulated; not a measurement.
{"formula": "Dy3FeGaS7", "space_group": "P6_3", "property": "phonon spectrum", "method": {"name": "harmonic phonons by finite displacements in r²SCAN", "program": "Our DFT code for the forces and phonopy 4.13 for the interpolation, with our own scripts for the force constants and sums", "known_error": "In our tests of r²SCAN on magnetic insulators, mostly with a U, the highest optical frequency at Γ, without any longitudinal shift, was typically 1% from the measured one and at worst 35% (17 crystals), and the entropy, which lacks the spins' part, up to 22% too low (4)."}, "notes": ["The force constants are from frozen waves at 8 distinct wavevectors, on a superlattice that is at least 12 Å across.", "Its magnetic state has less symmetry than its space group, as has any distortion that comes with it, which can split modes, and where it makes two kinds of one named point, the softer is listed.", "The LO–TO splitting is from Born charges and ε∞ found by perturbation theory in our DFT code with PBEsol+U, on the crystal as relaxed in PBEsol+U, with a U of 3.5 eV on Fe, so the longitudinal modes and the highest frequency are less sure than the rest.", "The optical frequencies at Γ are without the shift of the longitudinal modes.", "The sums over the modes are given whether or not the crystal survives to each temperature, and leave out anharmonicity, thermal expansion and the spins' part.", "The sums also lack the part of the 4f electrons that are held in the core.", "An instability between the calculated wavevectors could be missed, as could a weak one to a uniform strain.", "The Debye temperature is that of a Debye spectrum with the same mean frequency, and can lie far from the usual one, which rests on the sound waves.", "The dispersion's lines are in the reciprocal axes of the conventional cell, and run from Γ up to the wave that doubles the primitive cell. A point with * is interpolated, which is least sure for the lowest branches, and can make a real mode imaginary. At ζ = 0 the longitudinal modes have their shift for that direction. The moments make some equivalent directions unlike. Each line is only one of those, and its indices don't say which.", "Our tests of these vibrations against measurement had no crystal with a partly filled 4f shell in the core.", "The remaining notes are on the crystal's structure and ground state.", "Dy is calculated as trivalent, with its 4f electrons held in the core, so their moment and levels are left out. Its PAW file is pslibrary's, regenerated with an added f projector that was set by agreement with VASP.", "r²SCAN can choose the wrong magnetic order, or give one to a crystal that really has none."], "caution": "The crystal's structure or ground state is in some doubt; see the notes after the results.", "structure": {"cell": {"a": 9.6, "c": 6.138}, "sites": [["Dy", "6c", 0.1547, 0.3774, 0], ["Fe", "2a", 0, 0, 0.1722], ["Ga", "2b", "1/3", "2/3", 0.5747], ["S", "2b", "1/3", "2/3", 0.2091], ["S", "6c", 0.0887, 0.5684, 0.7328], ["S", "6c", 0.1031, 0.2383, 0.4124]], "relaxed_in": "r²SCAN", "starting_structure": "a measured one from the Crystallography Open Database"}, "values": {"has_imaginary_modes": false, "highest_frequency_cm-1": 400, "optical_frequencies_at_gamma_cm-1": [47, 64, 70, 70, 73, 78, 80, 81, 84, 85, 85, 90, 92, 94, 99, 106, 113, 117, 118, 118, 125, 135, 136, 145, 154, 161, 172, 177, 180, 185, 191, 194, 194, 200, 200, 202, 207, 208, 226, 228, 230, 234, 236, 240, 245, 246, 246, 248, 249, 257, 260, 260, 263, 264, 274, 282, 287, 294, 294, 295, 299, 355, 356, 356, 360, 364, 365, 390, 391], "highest_longitudinal_frequency_at_gamma_cm-1": 400, "frequencies_at_zone_boundary_cm-1": {"M": [36, 44, 49, 51, 53, 63, 68, 71, 73, 75, 81, 84, 85, 90, 90, 91, 97, 101, 103, 111, 114, 117, 120, 120, 136, 141, 147, 155, 164, 168, 170, 181, 188, 188, 195, 195, 200, 205, 205, 207, 221, 222, 229, 232, 235, 238, 240, 242, 247, 248, 251, 251, 254, 260, 262, 266, 275, 282, 292, 293, 294, 295, 298, 299, 355, 357, 358, 364, 365, 368, 391, 391], "L": [50, 50, 57, 57, 63, 63, 67, 67, 71, 71, 80, 80, 85, 85, 89, 89, 98, 98, 106, 106, 121, 121, 123, 123, 134, 134, 143, 143, 169, 169, 186, 186, 194, 194, 200, 200, 204, 204, 214, 214, 215, 215, 223, 223, 231, 231, 234, 234, 244, 244, 251, 251, 261, 261, 264, 264, 278, 278, 285, 285, 294, 294, 302, 302, 359, 359, 361, 361, 364, 364, 391, 391], "A": [52, 52, 56, 56, 59, 59, 62, 62, 66, 66, 84, 84, 88, 88, 92, 92, 96, 96, 107, 107, 119, 119, 123, 123, 136, 136, 138, 138, 172, 172, 184, 184, 193, 193, 195, 195, 201, 201, 212, 212, 219, 219, 225, 225, 233, 233, 243, 243, 245, 245, 248, 248, 259, 259, 264, 264, 280, 280, 283, 283, 294, 294, 300, 300, 358, 358, 360, 360, 363, 363, 393, 393]}, "dispersion_cm-1": {"(ζ, 0, 0)": {"ζ = 0": [0, 0, 0, 47, 64, 70, 70, 73, 78, 80, 81, 84, 85, 85, 89, 92, 94, 99, 106, 114, 117, 118, 118, 125, 136, 141, 145, 154, 161, 172, 177, 180, 185, 191, 194, 194, 200, 200, 207, 208, 225, 226, 227, 234, 236, 240, 241, 245, 246, 247, 249, 250, 257, 261, 263, 264, 274, 282, 287, 292, 294, 295, 296, 299, 356, 356, 360, 364, 365, 365, 391, 391], "ζ = 1/4*": [22, 27, 41, 50, 61, 65, 70, 71, 71, 77, 80, 84, 87, 88, 90, 91, 94, 100, 107, 114, 115, 118, 119, 123, 137, 138, 148, 152, 162, 170, 176, 181, 184, 192, 193, 195, 198, 204, 207, 207, 223, 224, 228, 232, 236, 238, 241, 243, 246, 249, 249, 251, 257, 259, 262, 266, 274, 282, 289, 292, 295, 295, 298, 299, 355, 357, 359, 364, 365, 367, 391, 391], "ζ = 1/2": [36, 44, 49, 51, 53, 63, 68, 71, 73, 75, 81, 84, 85, 90, 90, 91, 97, 101, 103, 111, 114, 117, 120, 120, 136, 141, 147, 155, 164, 168, 170, 181, 188, 188, 195, 195, 200, 205, 205, 207, 221, 222, 229, 232, 235, 238, 240, 242, 247, 248, 251, 251, 254, 260, 262, 266, 275, 282, 292, 293, 294, 295, 298, 299, 355, 357, 358, 364, 365, 368, 391, 391]}, "(ζ, ζ, 0)": {"ζ = 0": [0, 0, 0, 47, 64, 70, 70, 73, 78, 80, 82, 84, 85, 85, 89, 92, 94, 99, 106, 114, 117, 118, 118, 125, 136, 141, 145, 154, 161, 173, 177, 180, 185, 191, 194, 196, 200, 200, 207, 208, 224, 226, 228, 234, 236, 240, 240, 245, 246, 247, 249, 249, 257, 261, 263, 263, 274, 282, 287, 291, 294, 295, 297, 299, 356, 356, 360, 364, 364, 365, 391, 391], "ζ = 1/3*": [44, 44, 48, 54, 58, 59, 66, 70, 76, 78, 79, 82, 85, 90, 92, 92, 96, 100, 105, 108, 117, 118, 118, 125, 133, 137, 142, 160, 160, 169, 171, 181, 189, 192, 196, 197, 200, 202, 207, 209, 219, 224, 228, 230, 233, 239, 240, 242, 245, 247, 248, 254, 258, 258, 261, 261, 276, 288, 289, 291, 295, 296, 298, 302, 356, 357, 357, 365, 366, 367, 390, 391], "ζ = 1/2": [40, 40, 45, 49, 59, 65, 72, 73, 75, 76, 80, 84, 87, 89, 90, 92, 94, 95, 102, 115, 117, 119, 120, 126, 136, 136, 137, 155, 164, 170, 174, 182, 187, 190, 196, 196, 201, 203, 206, 209, 221, 222, 228, 230, 237, 237, 240, 243, 246, 248, 250, 251, 252, 257, 262, 263, 275, 285, 290, 291, 296, 297, 299, 302, 356, 356, 358, 364, 365, 368, 390, 391]}, "(0, 0, ζ)": {"ζ = 0": [0, 0, 0, 47, 64, 70, 70, 73, 78, 80, 81, 84, 85, 85, 90, 92, 94, 99, 106, 113, 117, 118, 118, 125, 135, 136, 145, 159, 161, 172, 177, 185, 186, 191, 194, 195, 200, 202, 207, 207, 219, 227, 229, 230, 234, 236, 245, 246, 246, 248, 249, 257, 260, 261, 263, 264, 271, 274, 282, 287, 294, 294, 299, 304, 355, 356, 357, 360, 364, 365, 391, 400], "ζ = 1/4*": [32, 35, 52, 60, 62, 64, 66, 67, 67, 70, 77, 82, 83, 84, 91, 94, 95, 103, 109, 116, 119, 120, 120, 121, 132, 134, 137, 159, 163, 173, 180, 182, 189, 194, 194, 197, 201, 205, 210, 211, 218, 224, 226, 226, 232, 236, 240, 240, 243, 252, 252, 255, 258, 259, 261, 264, 274, 278, 281, 290, 294, 296, 298, 301, 356, 358, 360, 361, 362, 363, 391, 397], "ζ = 1/2": [52, 52, 56, 56, 59, 59, 62, 62, 66, 66, 84, 84, 88, 88, 92, 92, 96, 96, 107, 107, 119, 119, 123, 123, 136, 136, 138, 138, 172, 172, 184, 184, 193, 193, 195, 195, 201, 201, 212, 212, 219, 219, 225, 225, 233, 233, 243, 243, 245, 245, 248, 248, 259, 259, 264, 264, 280, 280, 283, 283, 294, 294, 300, 300, 358, 358, 360, 360, 363, 363, 393, 393]}}, "density_of_states": {"bin_width_cm-1": 20, "percent_of_modes": [0, 1, 5, 9, 9, 6, 6, 2, 3, 8, 7, 8, 9, 5, 8, 2, 0, 4, 5, 3]}, "mean_frequency_cm-1": 195, "mean_frequency_by_element_cm-1": {"Dy": 97, "Fe": 137, "Ga": 191, "S": 245}, "debye_temperature_of_the_mean_frequency_K": 373, "widest_gap_cm-1": 51, "branch_groups": [{"branches": 64, "range_cm-1": [0, 304], "kinetic_energy_percent": {"S": 55, "Dy": 28}}, {"branches": 6, "range_cm-1": [355, 368], "kinetic_energy_percent": {"S": 83, "Ga": 16}}, {"branches": 2, "range_cm-1": [390, 400], "kinetic_energy_percent": {"S": 76, "Ga": 23}}], "zero_point_energy_meV_per_atom": 36.2, "vibrational_free_energy_meV_per_atom": {"50 K": 36, "100 K": 32, "200 K": 14, "298 K": -13, "600 K": -141, "1000 K": -368}, "vibrational_entropy_J_per_K_mol_atoms": {"50 K": 3.5, "100 K": 10.5, "200 K": 22.7, "298 K": 31.5, "600 K": 48.1, "1000 K": 60.7}, "isochoric_heat_capacity_J_per_K_mol_atoms": {"50 K": 6.5, "100 K": 14.0, "200 K": 20.7, "298 K": 22.9, "600 K": 24.4, "1000 K": 24.7}, "isochoric_specific_heat_at_298_K_J_per_g_K": 0.327, "mean_on_site_force_constant_N_per_m": {"Dy": 116, "Fe": 71, "Ga": 201, "S": 124}, "rms_displacement_along_one_axis_at_298_K_Å": {"Dy": 0.093, "Fe": 0.107, "Ga": 0.088, "S": 0.09}, "rms_displacement_along_one_axis_at_0_K_Å": {"Dy": 0.036, "Fe": 0.051, "Ga": 0.042, "S": 0.05}, "rms_displacement_by_axis_at_298_K_Å": {"Dy": {"c": 0.092, "perpendicular to c": 0.093}, "Fe": {"c": 0.093, "perpendicular to c": 0.114}, "Ga": {"c": 0.078, "perpendicular to c": 0.093}, "S": {"c": 0.089, "perpendicular to c": 0.09}}}, "ground_state": {"method": "r²SCAN", "program": "our DFT code", "energy_above_hull_meV_per_atom": 15, "magnetic_order_without_4f_moments": "antiferromagnetic", "kind_of_order_is_decided_in_this_method": false}, "notes_on_the_results": {"notes": ["The zone's boundary is listed only where a wave doubles the cell. The softest mode there has 72% of its kinetic energy on Dy and 19% on S, and moves the atoms mostly perpendicular to c. Dy moves furthest.", "The forces are those of its calculated antiferromagnetic order at 0 K.", "The remaining notes are on the crystal's structure and ground state.", "The magnetic order is undecided, since the states that were compared may fill their orbitals differently.", "A distortion to a lower symmetry strains the crystal by up to 0.5% and shifts atoms by up to 0.04 Å, which is averaged out in the structure that is given.", "Without a U, the gap in r²SCAN of a compound with moments on an open d shell can be several times too narrow."]}, "run_times": {"this_property": ["Our DFT code, r²SCAN single point, 329 runs (spin-polarised): from 81 s (24 atoms, 128 k-points) to 9.0 min (48 atoms, 64 k-points) on 16 vCPUs, summing to 24 h.", "Our DFT code, PBEsol+U single point, 2 runs (24 atoms, 24 k-points, spin-polarised): 27 to 44 s each on 16 vCPUs (AMD EPYC).", "Our DFT code, PBEsol+U single point, 2 runs (24 atoms, 12 k-points, spin-polarised, light settings): 34 to 39 s each on 4 vCPUs (Intel Xeon).", "Our DFT code, PBEsol+U search for the lowest filling of the orbitals, 2 runs (24 atoms, 9 k-points, spin-polarised, light settings): 45 to 64 s each on 4 vCPUs (Intel Xeon).", "Our DFT code, PBEsol+U relaxation, 2 runs (24 atoms, spin-polarised): 5.5 min (90 k-points, 2 steps) and 8.0 min (24 k-points, 14 steps) on 16 vCPUs (AMD EPYC).", "Our DFT code, PBEsol+U single point with band energies, 6 runs (24 atoms, 90 k-points, spin-polarised): from 72 s (bands at 7 k-points) to 2.9 min (bands at 90 k-points) on 16 vCPUs (AMD EPYC), summing to 12 min.", "Our DFT code, PBEsol+U DFPT permittivity and Born charges with their ground state (24 atoms, 36 k-points, 288-point k-mesh for the field's response in a reduced basis, spin-polarised): 9.8 min on 32 vCPUs (Intel Xeon).", "phonopy, phonon spectrum and thermal properties from given force constants (24 atoms): 5 s on 4 vCPUs (AMD EPYC).", "phonopy, phonon density of states from given force constants (24 atoms): 2 s on 4 vCPUs (AMD EPYC).", "phonopy, phonon dispersion from given force constants (24 atoms): 1 s on 4 vCPUs (AMD EPYC).", "Together these used 398 vCPU-hours."]}}